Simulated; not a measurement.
{"formula": "Mn3Ga4", "space_group": "C2/m", "property": "magnetic moments under pressure", "method": {"name": "r²SCAN, from cells of slightly less and more volume with the shape and atoms relaxed, at 0 K", "program": "dft", "known_error": "In our tests of r²SCAN on three strongly magnetic metals, the net moment's fall with pressure was within 12% of the measured one in two of them, but three times too small in YFe₂, and in 29 crystals whose d ln m/d ln V was 1 or more, another meta-GGA found no magnetic order in half, and typically differed by a factor of two in the rest."}, "notes": ["r²SCAN can give V, Cr or Mn moments that are too large, or that the real metal lacks, and may then make it far too soft. In one test, on ten metals in which a third or more of the atoms were of those elements and had at least 1 μB, three bulk moduli were 24 to 43% below the measured ones, and the rest within 18%.", "The remaining notes are on the crystal's structure and ground state.", "r²SCAN can give a metal moments that are too large, or that the real one lacks, and can choose the wrong order.", "r²SCAN's large moments on Mn made several metals' volumes over 5% too large in our tests."], "caution": "The crystal's structure or ground state is in some doubt; see the notes after the results.", "structure": {"cell": {"a": 10.341, "b": 8.022, "c": 8.015, "beta": 106.83}, "sites": [["Mn", "2a", 0, 0, 0], ["Mn", "4i", 0.2326, 0, 0.6347], ["Mn", "4i", 0.4915, 0, 0.3181], ["Mn", "8j", 0.1346, 0.209, 0.849], ["Ga", "4i", 0.0335, 0, 0.3457], ["Ga", "4i", 0.2751, 0, 0.0623], ["Ga", "8j", 0.1107, 0.2878, 0.158], ["Ga", "8j", 0.1448, 0.2986, 0.5456]], "relaxed_in": "r²SCAN", "starting_structure": "a guess, made by putting other elements into another crystal's structure, and relaxing or resizing it with learned potentials"}, "values": {"log_moment_slope_with_log_volume": 1.02, "hydrostatic_bulk_modulus_GPa": 79.0}, "ground_state": {"method": "r²SCAN", "program": "dft", "energy_above_hull_meV_per_atom": 58, "magnetic_order": "antiferromagnetic"}, "notes_on_the_results": {"notes": ["With 2% less and more volume (steps of 0.02 in ln V), and the shape and atoms relaxed, in the same magnetic order, the pressure changes by +1.65 and −1.51 GPa, which is a bulk modulus of 79.0 GPa. Each 1% of volume changes a by 0.31%, b by 0.31% and c by 0.38%, and the angles too.", "The integral of the spin density's size, which is 1.57 μB per atom, changes by −2.09% when squeezed and by +2.00% when stretched, so d ln m/d ln V is 1.02.", "The remaining notes are on the crystal's structure and ground state.", "In its magnetic order, a distortion shifts atoms by up to 0.06 Å, which is averaged out in the structure that is given."]}, "run_times": {"this_property": ["r²SCAN relaxation in a fixed cell, 9 runs (42 atoms, 162 k-points, spin-polarised): from 2.9 min to 9.1 min (both of those: 5 steps) on 16 vCPUs, summing to 54 min."]}}